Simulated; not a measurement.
{"series": "Exchange of X in Ir(cod)X with H2, in the gas", "what_changes": "the ligand X", "about": "These values are gathered from the members' own records, and the series may have further members that aren't given here. A pair of members is compared in the methods that have both. The methods disagree on it if two put it in opposite orders, each by more than any stated margin, and it's otherwise too close to tell if one is within that margin. Signs are counted likewise. A percentage is null where the mean size is within the margin. Agreement between methods doesn't show that they're right.", "quantities": [{"quantity": "the reaction's enthalpy at 298 K, in kJ/mol", "methods_and_checks": ["Single points, in Gaussian bases, on PBE0-D3(BJ) structures, with shared vibrational and spin–orbit terms. CCSD(T) is in a triple-zeta basis, with MP2's correction to quadruple zeta. A member may never have been made. The check that follows covers only the members that are marked as within it. On 30 measured exchange enthalpies (nearly all the mean, per ligand, of replacing all of a centre's halides, methyls or hydrides with HF or water), ωB97M-V is off by a mean of 5 kJ/mol (11%), and passes the marks that were set beforehand."], "members": [{"member": "IrCp(cod) (X = Cp)", "ωB97M-V": 241.4, "PBE0-D3(BJ)": 231.9, "r²SCAN-D4": 224.7, "ωB97M(2)": 265.4, "CCSD(T)": 240.3}, {"member": "Ir(MeCp)(cod) (X = MeCp, methylcyclopentadienyl)", "ωB97M-V": 243.7, "PBE0-D3(BJ)": 233.2, "r²SCAN-D4": 225.6, "ωB97M(2)": 268.9, "CCSD(T)": 243.9}, {"member": "Ir(EtCp)(cod) (X = EtCp, ethylcyclopentadienyl)", "ωB97M-V": 247.5, "PBE0-D3(BJ)": 236.5, "r²SCAN-D4": 228.2, "ωB97M(2)": 272.8, "CCSD(T)": 247.5}, {"member": "Ir(C5Me5)(cod) (X = C5Me5, pentamethylcyclopentadienyl)", "ωB97M-V": 259.8, "PBE0-D3(BJ)": 247.7, "r²SCAN-D4": 237.9, "ωB97M(2)": 287.8}, {"member": "Ir(allyl)(cod) (X = allyl, allyl)", "ωB97M-V": 117.8, "PBE0-D3(BJ)": 119.2, "r²SCAN-D4": 124.2, "ωB97M(2)": 135.2, "CCSD(T)": 120.8}, {"member": "IrCl(cod) (X = Cl)", "ωB97M-V": 121.2, "PBE0-D3(BJ)": 122.8, "r²SCAN-D4": 129.0, "ωB97M(2)": 127.5, "CCSD(T)": 124.3}, {"member": "Ir(acac)(cod) (X = acac, acetylacetonato)", "ωB97M-V": 192.4, "PBE0-D3(BJ)": 179.4, "r²SCAN-D4": 194.2, "ωB97M(2)": 207.4, "CCSD(T)": 198.2}, {"member": "Ir(hfac)(cod) (X = hfac, hexafluoroacetylacetonato)", "ωB97M-V": 208.3, "PBE0-D3(BJ)": 197.4, "r²SCAN-D4": 213.6, "ωB97M(2)": 223.3}, {"member": "Ir(thd)(cod) (X = thd, 2,2,6,6-tetramethyl-3,5-heptanedionato)", "ωB97M-V": 192.5, "PBE0-D3(BJ)": 179.9, "r²SCAN-D4": 194.2, "ωB97M(2)": 208.6}, {"member": "Ir(Me-amd)(cod) (X = Me-amd, N,N'-dimethylacetamidinato)", "ωB97M-V": 162.5, "PBE0-D3(BJ)": 159.6, "r²SCAN-D4": 165.6, "ωB97M(2)": 181.5, "CCSD(T)": 174.4}, {"member": "Ir(iPr-amd)(cod) (X = iPr-amd, N,N'-diisopropylacetamidinato)", "ωB97M-V": 168.5, "PBE0-D3(BJ)": 162.0, "r²SCAN-D4": 166.0, "ωB97M(2)": 188.8}], "agreement": {"margin": 4.0, "all methods": {"on_each_member's_sign": {"agree": 11, "disagree": 0}, "on_each_pair's_order": {"agree": 49, "disagree": 1, "too_close_to_tell": 5}}, "PBE0-D3(BJ) against ωB97M-V": {"on_each_member's_sign": {"agree": 11, "disagree": 0}, "on_each_pair's_order": {"agree": 50, "disagree": 0, "too_close_to_tell": 5}, "mean_difference": -7.82, "mean_absolute_difference_as_percent_of_the_mean_size": 4.3, "mean_absolute_difference_in_changes_between_members_as_percent_of_their_mean_size": 10.3}, "r²SCAN-D4 against ωB97M-V": {"on_each_member's_sign": {"agree": 11, "disagree": 0}, "on_each_pair's_order": {"agree": 49, "disagree": 0, "too_close_to_tell": 6}, "mean_difference": -4.76, "mean_absolute_difference_as_percent_of_the_mean_size": 4.9, "mean_absolute_difference_in_changes_between_members_as_percent_of_their_mean_size": 22.5}, "ωB97M(2) against ωB97M-V": {"on_each_member's_sign": {"agree": 11, "disagree": 0}, "on_each_pair's_order": {"agree": 51, "disagree": 0, "too_close_to_tell": 4}, "mean_difference": 19.2, "mean_absolute_difference_as_percent_of_the_mean_size": 9.8, "mean_absolute_difference_in_changes_between_members_as_percent_of_their_mean_size": 12.3}, "CCSD(T) against ωB97M-V": {"on_each_member's_sign": {"agree": 7, "disagree": 0}, "on_each_pair's_order": {"agree": 18, "disagree": 0, "too_close_to_tell": 3}, "mean_difference": 3.27, "mean_absolute_difference_as_percent_of_the_mean_size": 1.9, "mean_absolute_difference_in_changes_between_members_as_percent_of_their_mean_size": 7.5}}}, {"quantity": "the saddle point's enthalpy over the separate reactants at 298 K, in kJ/mol", "methods_and_checks": ["Single points, in Gaussian bases, on PBE0-D3(BJ) structures, with shared vibrational and spin–orbit terms. CCSD(T) is in a triple-zeta basis, with MP2's correction to quadruple zeta. A member may never have been made. The check that follows covers only the members that are marked as within it. A check on 9 measured activation energies (of β-hydride elimination from alkyls of B, Al and Ga, and of the decay of SiH4, Si2H6 and GeH4) missed its marks, as only 5 gave a saddle in PBE0. With ωB97M-V added for such saddles, 9 of the same cases give one, and ωB97M-V is off by a mean of 10 kJ/mol (6.3%), and most on Si2H6, whose saddle lies under its products. Its changes between like molecules are 83% off, and too few are clear for a verdict. Any complex of the two reactants isn't calculated here. Where a Lewis acid meets a base such as NH3 or H2O, the barrier from their complex can be higher by 100 kJ/mol or more."], "members": [{"member": "Ir(acac)(cod) (X = acac, acetylacetonato)", "note": "PBE0-D3(BJ) gave no saddle here that could be followed down to both sides, so for this barrier the structures and vibrations of the saddle and the reactants are ωB97M-V's. In enthalpy the saddle lies below the separate products, so parting those takes more than this barrier. Oxidative addition followed by reductive elimination, a common path on a centre with d electrons to spare, wasn't searched.", "ωB97M-V": 116.8, "PBE0-D3(BJ)": 100.3, "r²SCAN-D4": 105.9, "ωB97M(2)": 121.3, "CCSD(T)": 122.3}, {"member": "Ir(hfac)(cod) (X = hfac, hexafluoroacetylacetonato)", "note": "In enthalpy the saddle lies below the separate products, so parting those takes more than this barrier. Oxidative addition followed by reductive elimination, a common path on a centre with d electrons to spare, wasn't searched.", "ωB97M-V": 105.1, "PBE0-D3(BJ)": 85.6, "r²SCAN-D4": 88.2, "ωB97M(2)": 108.6}, {"member": "Ir(thd)(cod) (X = thd, 2,2,6,6-tetramethyl-3,5-heptanedionato)", "note": "PBE0-D3(BJ) gave no saddle here that could be followed down to both sides, so for this barrier the structures and vibrations of the saddle and the reactants are ωB97M-V's. In enthalpy the saddle lies below the separate products, so parting those takes more than this barrier. Oxidative addition followed by reductive elimination, a common path on a centre with d electrons to spare, wasn't searched.", "ωB97M-V": 117.3, "PBE0-D3(BJ)": 101.3, "r²SCAN-D4": 105.8, "ωB97M(2)": 122.3}], "agreement": {"margin": 4.0, "all methods": {"on_each_member's_sign": {"agree": 3, "disagree": 0}, "on_each_pair's_order": {"agree": 2, "disagree": 0, "too_close_to_tell": 1}}, "PBE0-D3(BJ) against ωB97M-V": {"on_each_member's_sign": {"agree": 3, "disagree": 0}, "on_each_pair's_order": {"agree": 2, "disagree": 0, "too_close_to_tell": 1}, "mean_difference": -17.3, "mean_absolute_difference_as_percent_of_the_mean_size": 15.3, "mean_absolute_difference_in_changes_between_members_as_percent_of_their_mean_size": 28.7}, "r²SCAN-D4 against ωB97M-V": {"on_each_member's_sign": {"agree": 3, "disagree": 0}, "on_each_pair's_order": {"agree": 2, "disagree": 0, "too_close_to_tell": 1}, "mean_difference": -13.1, "mean_absolute_difference_as_percent_of_the_mean_size": 11.6, "mean_absolute_difference_in_changes_between_members_as_percent_of_their_mean_size": 49.2}, "ωB97M(2) against ωB97M-V": {"on_each_member's_sign": {"agree": 3, "disagree": 0}, "on_each_pair's_order": {"agree": 2, "disagree": 0, "too_close_to_tell": 1}, "mean_difference": 4.33, "mean_absolute_difference_as_percent_of_the_mean_size": 3.8, "mean_absolute_difference_in_changes_between_members_as_percent_of_their_mean_size": 12.3}}}]}